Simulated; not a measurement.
{"step": "cyclo[CH2CH2CHCHCH2CHCHCH]* + O* → cyclo[CH2CHCHCH2CHCHCHCH]* + OH*", "face": "Rh(100)", "about": "Part of a network of reactions for the thermal atomic layer deposition of Rh on itself. The slab was cut from the crystal at rev-vdW-DF2's lattice (a = 3.811 Å), and is 7.6 Å thick, with its lowest 60% of atoms held. In rev-vdW-DF2 its surface energy is 14% above that of the lowest face that was tried, (111). In rev-vdW-DF2's tests of this slab with Cl, CO and an adatom, a finer k-mesh than the energies' moved an energy of adsorption by up to 0.01 eV (0.6%), a wider cell (where the site was the same) by 0.007 eV (0.4%), and more held layers by 0.02 eV (1.1%), where the percentages are of those energies' mean size.", "method": "Plane-wave PAW DFT in our DFT code. rev-vdW-DF2 made the structures and vibrations, from starts that learned potentials proposed, and r²SCAN+rVV10, optB88-vdW and RPBE are single points on those structures. optB88-vdW is close kin to rev-vdW-DF2, so their agreement shows little, and RPBE has no dispersion, so it binds large fragments too weakly. A star marks what is adsorbed. Each fragment is alone in its cell on a clean face, where a film that grows is crowded and rough. Energies are electronic, with no zero-point energy unless they say so. The slab is Rh80, with its lowest 48 atoms held, in a cell of 1.16 nm² by 25 Å, with a dipole correction. Its k-mesh is 2×2 shifted for structures and 3×3 for energies, which are extrapolated from a Gaussian smearing of 0.2 eV. Each energy had a search for lower electronic states. rev-vdW-DF2's also tested for a magnet, and the other methods have spin only where it found one. Wavenumbers are with the slab held still, so by the reduced mass the stretch of a bond to one of its atoms is too low, by up to about half where that atom is much the lighter. Reactants and products are each at their lowest found, and apart, from runs that aren't among those timed here. Atoms count as bonded within 1.22 times the sum of their covalent radii plus 0.1 Å, and hollows of different stacking aren't told apart.", "search": "The learned potential PET-MAD began 18 scans and 40 guesses with the bonds half made, and refined the lowest, which it also tried at 24 other places. Another learned potential climbed from 32 copies of the lowest tops. DFT tried 1 of the lowest paths, and a lower one may exist. Moves between sites and conformers are taken to be faster than the step. One calculator jumped between all these structures, which is the likely cause of any warning on its trajectory's energy.", "known_errors": ["Against 15 barriers of small molecules on Ru, Rh, Ir and NiAl, derived from measurements (three are those of functionals that match molecular beams, one of them RPBE), the mean absolute error was 0.41 eV (46% of the mean size) in rev-vdW-DF2, 0.50 (55%) in r²SCAN+rVV10, 0.35 (39%) in optB88-vdW and 0.16 (18%) in RPBE. On average rev-vdW-DF2 put the 7 from the gas 0.56 eV (77%) too low, the 5 splittings on the surface 0.29 eV (31%) too low and the 3 recombinations 0.28 eV (22%) too high. In rev-vdW-DF2, 29 differences between them of over 0.2 eV (0.87 on average) were 58% off, and 86% had the right sign. So rev-vdW-DF2 missed our pass mark (0.2 eV and 25%, with differences under 50% off and 85% right in sign). RPBE met it. Trends between faces are barely tested. No measured case had a halogen, a precursor or a large ligand, or was on Mo or a silicide.", "A random 162 steps were searched again on PET-MAD alone, about three times as hard and from another seed. In rev-vdW-DF2 its top was over 0.1 eV lower (about 14% of a typical barrier) in 24, and that much higher in 11. Only 10 of the lower ones were converged saddles that lead to the products, and those were at most 0.5 eV lower.", "As a test of the program alone, VASP made r²SCAN+rVV10 single points on the same structures for 1099 steps of smaller fragments without spin. Its barriers differed from our DFT code's by a mean 0.004 eV (0.6% of their mean size), and by at most 0.03."], "outcome": "The top is a saddle that was converged on DFT's forces, with a negative curvature along its mode. DFT relaxations from its two sides gave the structures before and after it. Those could stop at 0.05 eV/Å, so either may be a shelf and no true minimum.", "top_above_the_reactants_eV": {"rev-vdW-DF2": 0.82, "r²SCAN+rVV10": 0.92, "optB88-vdW": 0.84, "RPBE": 0.86, "range": "0.10 eV, 12% of their mean size (0.10 eV without RPBE)"}, "reaction_energy_eV": {"rev-vdW-DF2": -0.64, "r²SCAN+rVV10": -0.7, "optB88-vdW": -0.59, "RPBE": -0.57, "range": "0.13 eV, 21% of their mean size (0.11 eV without RPBE)", "signs": "agree"}, "rates": {"about": "By transition-state theory, at kT/h over the highest in free energy of the top and the two sides, with no tunnelling, diffusion or count of equivalent paths. Where two fragments meet, a constant is per site, and is to be multiplied by both coverages. The adsorbate's atoms vibrate harmonically on a rigid slab, with imaginary modes and those under 50 cm⁻¹ raised to that, which understates the entropy of what is loosely bound.", "°C": [200, 300, 400], "forward": {"rev-vdW-DF2_zero_point_change_to_the_top_eV": -0.12, "rev-vdW-DF2_prefactor_over_the_top_at_300_°C_per_s": "2.2e+12", "log10_rate_constant_per_s": {"rev-vdW-DF2": [4.8, 6.1, 7.1], "r²SCAN+rVV10": [3.8, 5.3, 6.4], "optB88-vdW": [4.6, 6.0, 6.9], "RPBE": [4.5, 5.9, 6.8], "range": [1.0, 0.8, 0.7], "range_without_RPBE": [1.0, 0.8, 0.7]}}, "backward": {"rev-vdW-DF2_zero_point_change_to_the_top_eV": -0.13, "rev-vdW-DF2_prefactor_over_the_top_at_300_°C_per_s": "3.4e+12", "log10_rate_constant_per_s": {"rev-vdW-DF2": [-1.7, 0.8, 2.6], "r²SCAN+rVV10": [-3.4, -0.6, 1.4], "optB88-vdW": [-1.4, 1.1, 2.8], "RPBE": [-1.3, 1.2, 2.9], "range": [2.1, 1.8, 1.5], "range_without_RPBE": [2.0, 1.7, 1.4]}}}, "in_rev-vdW-DF2": {"apart": {"cyclo[CH2CH2CHCHCH2CHCHCH]*": "C to 1 Rh (×5)", "O*": "O to 4 Rh", "cyclo[CH2CHCHCH2CHCHCHCH]*": "C to 1 Rh (×6)", "OH*": "O to 2 Rh"}, "along_the_path": {"before": {"eV_against_the_top_on_the_structures_mesh": -0.9, "parting_C15–H16_Å": 1.1, "forming_H16–O20_Å": 2.74, "bonded": "C to 2 Rh; C to 1 Rh (×4); O to 4 Rh"}, "top": {"eV_against_the_top_on_the_structures_mesh": 0.0, "parting_C15–H16_Å": 1.37, "forming_H16–O20_Å": 1.19, "bonded": "C to 2 Rh; C to 1 Rh (×4); O to 2 Rh"}, "after": {"eV_against_the_top_on_the_structures_mesh": -1.11, "parting_C15–H16_Å": 2.53, "forming_H16–O20_Å": 0.98, "bonded": "C to 1 Rh (×6); O to 2 Rh"}}, "at_the_top": {"bonds_to_the_slab_Å": {"C1–Rh(s)": [2.39, 2.5], "C3–Rh(s)": [2.13], "C8–Rh(s)": [2.12], "C10–Rh(s)": [2.15], "C18–Rh(s)": [2.28], "O20–Rh(s)": [1.98, 2.0]}, "own_bonds_Å": {"C1–C3": 1.44, "C3–C5": 1.52, "C5–C8": 1.52, "C8–C10": 1.47, "C10–C12": 1.52, "C12–C15": 1.51, "C15–H16": 1.37, "C1–C18": 1.44, "C15–C18": 1.43, "H16–O20": 1.19}, "bader_charge_e": -0.73, "bader_charges_e": {"C1": -0.1, "C3": -0.07, "C5": 0.05, "C8": -0.09, "C10": -0.1, "C12": 0.05, "C15": -0.12, "C18": -0.08, "O20": -0.85}, "work_function_eV": {"clean": 5.37, "with_it": 4.45}, "d_band_centre_of_the_bonded_atoms_when_clean_eV": -1.69, "largest_move_of_a_slab_atom_Å": 0.12, "wavenumbers_cm-1": "1289i 60 91 113 176 207 259 278 293 319 344 369 374 406 484 507 573 590 618 713 734 744 782 804 831 845 882 924 937 970 992 1020 1038 1137 1150 1194 1206 1210 1218 1239 1280 1286 1313 1342 1354 1385 1391 1404 1414 1449 2793 2822 2826 2874 2935 2936 2950 2963 2976 2999", "structure_Å": "C1 0.00 0.00 2.08; H2 1.09 -0.13 2.05; C3 -0.70 -1.25 2.19; H4 -0.02 -2.06 2.50; C5 -2.09 -1.44 2.78; H6 -2.25 -2.52 2.86; H7 -2.07 -1.06 3.83; C8 -3.28 -0.84 2.06; H9 -4.20 -1.42 2.27; C10 -3.54 0.60 2.08; H11 -4.64 0.78 2.09; C12 -2.90 1.49 3.14; H13 -3.55 2.37 3.26; H14 -2.97 0.94 4.10; C15 -1.49 2.01 2.97; H16 -1.68 3.10 2.16; H17 -1.20 2.67 3.80; C18 -0.34 1.37 2.40; H19 0.56 1.97 2.55; O20 -1.81 4.08 1.48; Rh(s) -0.50 -1.42 0.08; Rh(s) -0.44 1.29 0.12; Rh(s) -3.18 -1.39 0.02; Rh(s) -3.20 1.25 0.06; Rh(s) -0.40 4.01 0.07; Rh(s) -3.22 3.99 0.09"}}, "run_times": ["a search for a fragment's poses with the learned potential PET-MAD (99 atoms): 821 s on 16 vCPUs (AMD EPYC).", "a search for a step's saddles with the learned potential PET-MAD (100 atoms): 2,606 s on 16 vCPUs (AMD EPYC).", "rev-vdW-DF2 search for a saddle and its ends in our DFT code, with the learned potential PET-MAD choosing the steps (100 atoms): 748 s on 16 vCPUs (AMD EPYC).", "rev-vdW-DF2 relaxation of a slab in our DFT code (80 atoms): 67 s on 16 vCPUs (Intel Xeon).", "rev-vdW-DF2 single point on a slab in our DFT code, with a search for lower electronic states, 3 runs (80 to 100 atoms): 36 to 791 s each on 16 vCPUs (AMD EPYC, Intel Xeon).", "r²SCAN+rVV10 single point on a slab in our DFT code, with a search for lower electronic states, 2 runs (80 to 100 atoms): 157 to 304 s each on 16 vCPUs (AMD EPYC, Intel Xeon).", "optB88-vdW single point on a slab in our DFT code, with a search for lower electronic states, 2 runs (80 to 100 atoms): 89 to 129 s each on 16 vCPUs (AMD EPYC, Intel Xeon).", "RPBE single point on a slab in our DFT code, with a search for lower electronic states, 2 runs (80 to 100 atoms): 65 to 153 s each on 16 vCPUs (AMD EPYC, Intel Xeon).", "searches for saddles and their ends with a learned potential, and not DFT (100 atoms): 22 s on one shared H100.", "rev-vdW-DF2 force constants of an adsorbate by finite differences in our DFT code, 4 runs (100 atoms): 651 to 2,403 s each on 16 vCPUs (AMD EPYC, Intel Xeon)."]}